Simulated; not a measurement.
{"formula": "AgCuIn2Se4", "space_group": "I-4", "property": "infrared spectrum", "method": {"name": "r²SCAN+rVV10, from the harmonic vibrations at Γ and the Born charges, with the response to a field in r²SCAN", "program": "dft", "known_error": "In our tests of r²SCAN on 200 measured infrared and Raman lines of 41 crystals, half of the frequencies were within 1.6% and nine in ten within 7%, soft ones worst, but no intensity was compared with a measurement."}, "notes": ["By symmetry, the optical modes are 3A, seen in Raman spectra alone; and 6B + 6E, seen in both Raman and infrared spectra.", "The lines are at their harmonic, transverse frequencies. Stability away from Γ wasn't calculated. Only some are described one by one, mostly the strongest. Intensities are areas, averaged over directions and for a mole of the formula as it's written. A relative one has the largest as 100. Brackets give the direction of the field that is absorbed. Only the main shares of the kinetic energy are given. A line with no motion named may still stretch bonds.", "The remaining notes are on the crystal's structure and ground state.", "r²SCAN+rVV10 puts Cu's and Ag's filled d levels too high, so such a compound's gap is typically 0.6 to 1.1 eV too narrow, and can close."], "structure": {"cell": {"a": 5.914, "c": 11.824}, "sites": [["Ag", "2a", 0, 0, 0], ["Cu", "2c", 0, 0.5, 0.25], ["In", "2b", 0, 0, 0.5], ["In", "2d", 0, 0.5, 0.75], ["Se", "8g", 0.234, 0.2628, 0.3678]], "relaxed_in": "r²SCAN+rVV10", "starting_structure": "a calculated one from the Materials Project"}, "values": {"infrared_active_lines": 12, "strongest_line_cm-1": null}, "ground_state": {"method": "r²SCAN+rVV10", "program": "dft", "energy_above_hull_meV_per_atom": 4, "magnetic_order": "none"}, "notes_on_the_results": {"notes": ["In r²SCAN+rVV10 the least direct gap is only 0.11 eV, which is too small for us to rely on the response to a field. The response to a field didn't converge with the k-points. The DFT code puts the error of ε∞ at 12. So the spectrum's numbers are only as calculated, and none but the number of lines counts as a value.", "Of the other modes, the infrared spectrum allows those at 51, 66 and 67 cm⁻¹, and forbids those at 162, 172 and 188 cm⁻¹.", "The Born charges, as means over directions and each element's atoms, are 1.24 for Ag, 1.13 for Cu, 2.86 for In and −2.02 for Se.", "The highest longitudinal wave lies at 226 cm⁻¹."]}, "run_times": {"this_property": ["r²SCAN+rVV10 finite-difference Γ-point phonons with their ground state (8 atoms, 200 k-points): 4.0 min on 16 vCPUs (AMD EPYC).", "r²SCAN DFPT permittivity and Born charges with their ground state (8 atoms, 200 k-points, 800-point k-mesh for the field's response in a reduced basis): 5.8 min on 16 vCPUs (AMD EPYC).", "r²SCAN DFPT permittivity and Born charges with their ground state (8 atoms, 800 k-points, 2,560-point k-mesh for the field's response in a reduced basis): 17 min on 32 vCPUs (Intel Xeon).", "Together these used 12 vCPU-hours."]}}